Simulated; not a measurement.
{"material": "amorphous Y₀.₉Nb₀.₁O₁.₆ on monolayer WSe₂", "family": "amorphous insulators on monolayer channels", "design": {"channel": "WSe2", "host": "Y", "guest": "Nb", "share": 0.1, "nitrogen": 0}, "what": "one periodic stack of partly crystallised Y₀.₉Nb₀.₁O₁.₆ and monolayer WSe₂, with two interfaces", "formula": "Nb4W12Y40H8O74Se24", "method": "A stack is periodic, with one perfect trigonal prismatic sheet of 12 formula units between the two faces of a film of the insulator. The film was melted and quenched alone by the learned potential PET-MAD, with every mass set to 25 u, and four hydrogens on each face, which extra anions balance (two H₂O in an oxide). Restraints kept it within 21 Å, the anions apart, and each hydrogen on an anion near its face. That potential, with D3's dispersion, laid the sheet on the film and set the stack's height. Then r²SCAN+rVV10 relaxed its atoms for up to about eight steps at Γ, and r²SCAN at one other k-point lined up the sheet and the film's middle by the potentials at their atoms. The insulator's edges are medians over 6 cells of the glass alone, which PET-MAD quenched and r²SCAN relaxed. They are from PBE0 with 1/ε∞ of exact exchange, in one snapshot of PET-MAD's zero-point and 300 K vibrations. The sheet is cut from the 2H crystal, as r²SCAN+rVV10 relaxes that. Its edges are the free sheet's in HSE06, each moved as spin–orbit coupling moves r²SCAN's. The code is our DFT code, but for the crystal, the spin–orbit shifts and the glass's ε∞, which are VASP's.", "check_against_measurements": {"summary": "This method failed its check, against 20 barriers for holes by photoemission on MoS₂ and WS₂ of one or more layers. A change of insulator was 1.31 eV off (root mean square), where 0.5 was allowed and predicting no change gives 1.28. The values were 1.0 eV off, and the worst, one each of TiO₂ and ZnO, 2.5 eV. Three changes of channel on silica were 0.95 eV off, against 0.57. Six conduction edges by internal photoemission were from 0.4 eV too low to 1.4 eV too high. These figures are from before hydrogen was tethered to the anions in the melt. The channel's gap, which the barrier for electrons subtracts, is unchecked, as are the density, the permittivity and the bonds.", "properties": {}}, "caveats": ["The barriers rest on the dipoles of the film's faces, which the potential and the assumed amount of hydrogen set, and the standard errors leave that out. The potential feels no long-range field, and nothing keeps a film unpolarised. So a stack's barriers are for the film's middle, between faces whose own can differ by 2 eV. An insulator that is grown on a sheet may meet it quite differently, and its screening of the sheet's gap isn't included.", "A stack has a gap if r²SCAN gives it over 0.3 eV at its one k-point. The others are averaged in, and the mean is unsound if they are the majority.", "By our own rule, a cell is partly crystallised if its cations' strongest Bragg peak is over half a perfect crystal's. Glassy ones have 0.15 to 0.4 of it, and some lie between.", "The hybrid's gaps of these glasses can miss those of real films by about 2 eV either way. Silica's is 9.9 eV against a measured 8.9 (Afanas'ev and Stesmans, 2000).", "The quick quench leaves defects in some films, such as molecules of water, or silicon with under four anions."], "this_stack": {"electron_barrier_ev": 2.634, "hole_barrier_ev": 1.302, "r2scan_gap_at_one_k_point_ev": 1.816}, "mean_of_all_stacks": {"electron_barrier_ev": 2.531, "hole_barrier_ev": 1.403, "percent_with_a_gap": 100.0}, "partly_crystallised": true, "strongest_bragg_peak_of_the_cations": 0.654, "closest_pair_across_without_hydrogen": {"atoms": "Se–O", "angstrom": 3.27}, "hydrogens_on_no_anion": 0, "oxygens_with_two_or_more_hydrogens": 0, "quench_ps": 15.3, "structure_from_learned_potential": {"lattice_angstrom": [[11.424, 0.0, 0.0], [-5.712, 9.894, 0.0], [0.0, 0.0, 26.461]], "sites_fractional": [["W", 0.1685, 0.6683, 0.0704], ["Se", 0.8366, 0.3367, 0.0079], ["Se", 0.8362, 0.336, 0.134], ["W", 0.336, 0.0024, 0.0698], ["Se", 0.0021, 0.6684, 0.0077], ["Se", 0.0031, 0.6708, 0.1334], ["W", 0.171, 0.1707, 0.0699], ["Se", 0.8354, 0.835, 0.007], ["Se", 0.8357, 0.8356, 0.1335], ["W", 0.3368, 0.5031, 0.0707], ["Se", 0.0024, 0.1695, 0.0081], ["Se", 0.0018, 0.1672, 0.1317], ["W", 0.505, 0.8359, 0.0696], ["Se", 0.1695, 0.5023, 0.0079], ["Se", 0.1699, 0.5032, 0.1335], ["W", 0.5029, 0.337, 0.0707], ["Se", 0.1693, 0.0026, 0.0073], ["Se", 0.1683, 0.0036, 0.1319], ["W", 0.67, 0.6692, 0.0704], ["Se", 0.3371, 0.3372, 0.0074], ["Se", 0.3357, 0.3365, 0.1337], ["W", 0.834, 0.0002, 0.07], ["Se", 0.5033, 0.6683, 0.0072], ["Se", 0.5041, 0.6701, 0.1331], ["W", 0.6699, 0.1698, 0.0705], ["Se", 0.3358, 0.8348, 0.0073], ["Se", 0.3385, 0.8345, 0.1315], ["W", 0.8359, 0.5028, 0.071], ["Se", 0.5032, 0.17, 0.0077], ["Se", 0.5012, 0.1689, 0.1325], ["W", 0.0013, 0.8355, 0.0701], ["Se", 0.67, 0.5022, 0.0077], ["Se", 0.6694, 0.5028, 0.1337], ["W", 0.0026, 0.3369, 0.0707], ["Se", 0.67, 0.0037, 0.007], ["Se", 0.6691, 0.0024, 0.1329], ["O", 0.3925, 0.8992, 0.4319], ["Nb", 0.3898, 0.5403, 0.7135], ["O", 0.725, 0.5659, 0.6353], ["O", 0.0857, 0.5865, 0.4231], ["Y", 0.3448, 0.0661, 0.2826], ["O", 0.3295, 0.3548, 0.5599], ["O", 0.0556, 0.2217, 0.5907], ["Y", 0.1968, 0.1463, 0.6032], ["O", 0.239, 0.8924, 0.2299], ["Y", 0.3432, 0.2044, 0.7212], ["Y", 0.3936, 0.5647, 0.515], ["O", 0.6615, 0.1263, 0.4164], ["Y", 0.1578, 0.3702, 0.8151], ["O", 0.3282, 0.8981, 0.6034], ["O", 0.6127, 0.0611, 0.5681], ["Y", 0.7071, 0.2571, 0.5155], ["O", 0.3922, 0.6139, 0.426], ["O", 0.8564, 0.8293, 0.2829], ["Nb", 0.8481, 0.1001, 0.4274], ["O", 0.609, 0.3757, 0.546], ["O", 0.7705, 0.0315, 0.2595], ["O", 0.4753, 0.7857, 0.5322], ["O", 0.9337, 0.0037, 0.7583], ["O", 0.0678, 0.9179, 0.5878], ["Y", 0.0868, 0.2461, 0.5049], ["O", 0.4891, 0.1198, 0.3444], ["Y", 0.51, 0.4298, 0.6142], ["O", 0.9709, 0.29, 0.4349], ["Y", 0.6338, 0.7851, 0.2819], ["O", 0.8383, 0.1185, 0.6849], ["O", 0.5356, 0.515, 0.4838], ["O", 0.1725, 0.8083, 0.5175], ["O", 0.5661, 0.6959, 0.7117], ["O", 0.5266, 0.9356, 0.6826], ["Y", 0.8634, 0.4909, 0.3932], ["O", 0.4809, 0.1276, 0.4935], ["O", 0.2572, 0.3295, 0.4457], ["O", 0.2661, 0.9815, 0.7474], ["O", 0.7024, 0.9116, 0.4459], ["Y", 0.7937, 0.2732, 0.7252], ["O", 0.232, 0.8554, 0.3211], ["Y", 0.3045, 0.7274, 0.2776], ["O", 0.2796, 0.0442, 0.4157], ["Y", 0.8562, 0.792, 0.3756], ["O", 0.2245, 0.1643, 0.2768], ["O", 0.4283, 0.6258, 0.2584], ["Y", 0.4075, 0.2814, 0.4983], ["O", 0.9305, 0.6503, 0.5619], ["Y", 0.7303, 0.9152, 0.71], ["O", 0.9774, 0.3006, 0.771], ["O", 0.8428, 0.1259, 0.511], ["Y", 0.8865, 0.4899, 0.6322], ["O", 0.1719, 0.4693, 0.5184], ["O", 0.5084, 0.2936, 0.4214], ["O", 0.7264, 0.2677, 0.6433], ["O", 0.0422, 0.7446, 0.6595], ["Y", 0.4812, 0.7819, 0.6225], ["Y", 0.0103, 0.4247, 0.2875], ["O", 0.6297, 0.7175, 0.3582], ["O", 0.3822, 0.3731, 0.3455], ["O", 0.209, 0.5411, 0.3237], ["Nb", 0.135, 0.7855, 0.5974], ["O", 0.5168, 0.8732, 0.3179], ["O", 0.189, 0.1175, 0.5178], ["Y", 0.6747, 0.1182, 0.3204], ["Y", 0.5236, 0.107, 0.6378], ["O", 0.7147, 0.8865, 0.6143], ["Y", 0.0466, 0.8904, 0.7263], ["O", 0.8419, 0.809, 0.6907], ["Y", 0.0322, 0.773, 0.2767], ["O", 0.4002, 0.2069, 0.6358], ["Y", 0.7016, 0.9138, 0.5299], ["O", 0.1302, 0.3313, 0.8923], ["O", 0.8281, 0.3401, 0.3306], ["O", 0.9865, 0.0603, 0.4434], ["O", 0.2637, 0.3703, 0.672], ["O", 0.8224, 0.471, 0.7153], ["O", 0.4984, 0.4394, 0.7102], ["O", 0.8994, 0.714, 0.7758], ["O", 0.0644, 0.2933, 0.2423], ["O", 0.2162, 0.2552, 0.77], ["Nb", 0.4751, 0.1145, 0.4158], ["Y", 0.9879, 0.0763, 0.2939], ["Y", 0.52, 0.5116, 0.4002], ["O", 0.318, 0.6238, 0.6709], ["Y", 0.0529, 0.217, 0.71], ["Y", 0.8433, 0.7767, 0.6103], ["Y", 0.4501, 0.9702, 0.7508], ["O", 0.9807, 0.781, 0.4394], ["O", 0.8249, 0.0552, 0.3573], ["Y", 0.2859, 0.3958, 0.2834], ["O", 0.4705, 0.5968, 0.5963], ["Y", 0.1635, 0.809, 0.4007], ["O", 0.9578, 0.6756, 0.3464], ["Y", 0.0327, 0.5528, 0.5113], ["Y", 0.1788, 0.4588, 0.4035], ["O", 0.077, 0.6152, 0.2536], ["Y", 0.8477, 0.1842, 0.6066], ["Y", 0.2072, 0.1793, 0.3831], ["O", 0.5401, 0.1696, 0.7257], ["O", 0.3242, 0.5487, 0.7756], ["O", 0.1032, 0.2767, 0.3401], ["O", 0.1349, 0.0832, 0.6822], ["Y", 0.7472, 0.5799, 0.4989], ["Y", 0.3957, 0.9203, 0.5186], ["O", 0.0513, 0.9788, 0.3495], ["O", 0.8286, 0.4497, 0.4739], ["O", 0.8924, 0.3709, 0.5617], ["Y", 0.0362, 0.9103, 0.5023], ["O", 0.7343, 0.579, 0.4113], ["O", 0.1291, 0.6161, 0.5933], ["O", 0.9989, 0.3743, 0.6601], ["Y", 0.7246, 0.5916, 0.7185], ["O", 0.5535, 0.1274, 0.2513], ["O", 0.8122, 0.8005, 0.5263], ["O", 0.6582, 0.012, 0.7777], ["Y", 0.5213, 0.819, 0.3993], ["Y", 0.1787, 0.451, 0.6141], ["H", 0.5759, 0.1366, 0.2159], ["H", 0.241, 0.9012, 0.1937], ["H", 0.0549, 0.2835, 0.206], ["H", 0.7603, 0.0474, 0.2244], ["H", 0.709, 0.0345, 0.8085], ["H", 0.1061, 0.2895, 0.9243], ["H", 0.9446, 0.0325, 0.7929], ["H", 0.9257, 0.6539, 0.7907]]}, "structure_after_r2scan": {"lattice_angstrom": [[11.424, 0.0, 0.0], [-5.712, 9.894, 0.0], [0.0, 0.0, 26.461]], "sites_fractional": [["W", 0.1912, 0.7032, 0.0675], ["Se", 0.8589, 0.3714, 0.0039], ["Se", 0.8582, 0.3705, 0.1306], ["W", 0.3579, 0.0363, 0.0666], ["Se", 0.0249, 0.7032, 0.004], ["Se", 0.0246, 0.7047, 0.1304], ["W", 0.1933, 0.2054, 0.0664], ["Se", 0.8576, 0.8698, 0.0034], ["Se", 0.8581, 0.8702, 0.1302], ["W", 0.3578, 0.5369, 0.0671], ["Se", 0.0243, 0.2039, 0.0042], ["Se", 0.0252, 0.2028, 0.129], ["W", 0.5245, 0.8698, 0.0667], ["Se", 0.1916, 0.5375, 0.0038], ["Se", 0.1918, 0.5372, 0.1308], ["W", 0.524, 0.371, 0.0669], ["Se", 0.1916, 0.0373, 0.0034], ["Se", 0.1911, 0.0384, 0.1289], ["W", 0.6916, 0.7038, 0.0669], ["Se", 0.3587, 0.3719, 0.0032], ["Se", 0.3578, 0.3707, 0.1305], ["W", 0.8572, 0.0357, 0.0666], ["Se", 0.5244, 0.7031, 0.0038], ["Se", 0.5252, 0.704, 0.1302], ["W", 0.6921, 0.2046, 0.0667], ["Se", 0.3573, 0.869, 0.0038], ["Se", 0.3587, 0.87, 0.1303], ["W", 0.8583, 0.5372, 0.0673], ["Se", 0.5248, 0.2041, 0.0038], ["Se", 0.5242, 0.2039, 0.1293], ["W", 0.0243, 0.8703, 0.0665], ["Se", 0.6917, 0.5371, 0.004], ["Se", 0.691, 0.5371, 0.1303], ["W", 0.0252, 0.3716, 0.0671], ["Se", 0.6911, 0.0371, 0.0037], ["Se", 0.6911, 0.0371, 0.1294], ["O", 0.3994, 0.8921, 0.435], ["Nb", 0.38, 0.5188, 0.7085], ["O", 0.7237, 0.5432, 0.6396], ["O", 0.0746, 0.5722, 0.4261], ["Y", 0.3291, 0.1012, 0.2959], ["O", 0.3283, 0.3539, 0.5639], ["O", 0.0421, 0.2014, 0.5919], ["Y", 0.1859, 0.1299, 0.6058], ["O", 0.2394, 0.9348, 0.2379], ["Y", 0.337, 0.1882, 0.7228], ["Y", 0.39, 0.5494, 0.516], ["O", 0.6727, 0.1409, 0.4303], ["Y", 0.1617, 0.3741, 0.814], ["O", 0.3043, 0.8998, 0.6024], ["O", 0.6004, 0.0412, 0.5689], ["Y", 0.7012, 0.2376, 0.516], ["O", 0.3821, 0.5934, 0.4255], ["O", 0.8576, 0.8275, 0.2913], ["Nb", 0.833, 0.0982, 0.4268], ["O", 0.6001, 0.3607, 0.5483], ["O", 0.7649, 0.0173, 0.2561], ["O", 0.4618, 0.7668, 0.5355], ["O", 0.9257, 0.9854, 0.7608], ["O", 0.0439, 0.899, 0.5894], ["Y", 0.0703, 0.2325, 0.5071], ["O", 0.4922, 0.1062, 0.3497], ["Y", 0.5127, 0.417, 0.6143], ["O", 0.963, 0.2867, 0.4377], ["Y", 0.6329, 0.7761, 0.2835], ["O", 0.8303, 0.1011, 0.6892], ["O", 0.5216, 0.4927, 0.4812], ["O", 0.1579, 0.7909, 0.5141], ["O", 0.5537, 0.6836, 0.7001], ["O", 0.514, 0.9176, 0.6806], ["Y", 0.8503, 0.4633, 0.3965], ["O", 0.4681, 0.1122, 0.4984], ["O", 0.2518, 0.3203, 0.4487], ["O", 0.2584, 0.9675, 0.7487], ["O", 0.6918, 0.9055, 0.4428], ["Y", 0.7895, 0.2584, 0.7265], ["O", 0.2348, 0.8372, 0.3287], ["Y", 0.3072, 0.7278, 0.2813], ["O", 0.2796, 0.0358, 0.4191], ["Y", 0.8376, 0.7538, 0.3741], ["O", 0.2112, 0.189, 0.2555], ["O", 0.4265, 0.6185, 0.2609], ["Y", 0.3976, 0.2662, 0.5013], ["O", 0.9164, 0.6363, 0.5633], ["Y", 0.7256, 0.8998, 0.7134], ["O", 0.9742, 0.2872, 0.7743], ["O", 0.8321, 0.1088, 0.5119], ["Y", 0.876, 0.469, 0.6336], ["O", 0.1658, 0.4571, 0.5214], ["O", 0.5098, 0.2835, 0.4264], ["O", 0.7168, 0.2476, 0.6448], ["O", 0.0416, 0.7326, 0.6639], ["Y", 0.4987, 0.766, 0.6232], ["Y", 0.0012, 0.4551, 0.2876], ["O", 0.6163, 0.6922, 0.3583], ["O", 0.3746, 0.3224, 0.3417], ["O", 0.197, 0.5339, 0.3254], ["Nb", 0.1144, 0.7712, 0.5992], ["O", 0.5216, 0.8675, 0.3184], ["O", 0.1769, 0.1061, 0.5193], ["Y", 0.6664, 0.1107, 0.3132], ["Y", 0.5111, 0.0901, 0.638], ["O", 0.7288, 0.8993, 0.6124], ["Y", 0.039, 0.8734, 0.7264], ["O", 0.8317, 0.7901, 0.6903], ["Y", 0.0484, 0.7938, 0.2844], ["O", 0.3918, 0.195, 0.6382], ["Y", 0.6912, 0.8943, 0.5263], ["O", 0.1674, 0.3694, 0.8939], ["O", 0.8185, 0.3287, 0.3298], ["O", 0.9793, 0.0586, 0.4417], ["O", 0.2493, 0.3492, 0.6718], ["O", 0.8178, 0.4554, 0.7186], ["O", 0.4912, 0.4285, 0.7117], ["O", 0.8904, 0.7026, 0.7788], ["O", 0.0433, 0.3067, 0.249], ["O", 0.2177, 0.2532, 0.7716], ["Nb", 0.4732, 0.1034, 0.4203], ["Y", 0.9965, 0.0884, 0.2915], ["Y", 0.5046, 0.4789, 0.3988], ["O", 0.3215, 0.5951, 0.6553], ["Y", 0.0459, 0.2015, 0.7135], ["Y", 0.8103, 0.751, 0.6084], ["Y", 0.4393, 0.9513, 0.7499], ["O", 0.9944, 0.8066, 0.4298], ["O", 0.8186, 0.0632, 0.3567], ["Y", 0.2753, 0.3877, 0.2872], ["O", 0.5518, 0.6188, 0.5855], ["Y", 0.1703, 0.7957, 0.4072], ["O", 0.9433, 0.6425, 0.3432], ["Y", 0.0236, 0.5378, 0.5137], ["Y", 0.1676, 0.4454, 0.4052], ["O", 0.0955, 0.6415, 0.2491], ["Y", 0.8288, 0.1511, 0.6089], ["Y", 0.1754, 0.1484, 0.3959], ["O", 0.5307, 0.1519, 0.7268], ["O", 0.3148, 0.5463, 0.768], ["O", 0.1075, 0.2617, 0.3457], ["O", 0.1282, 0.0688, 0.6852], ["Y", 0.728, 0.5577, 0.5024], ["Y", 0.3835, 0.9042, 0.5224], ["O", 0.1086, 0.9997, 0.3304], ["O", 0.8199, 0.4382, 0.4779], ["O", 0.8892, 0.3503, 0.5638], ["Y", 0.0266, 0.8963, 0.5024], ["O", 0.7262, 0.5597, 0.4127], ["O", 0.1111, 0.6014, 0.5952], ["O", 0.9853, 0.3549, 0.6652], ["Y", 0.7223, 0.5753, 0.7203], ["O", 0.5354, 0.1381, 0.2546], ["O", 0.8048, 0.7862, 0.5213], ["O", 0.6384, 0.978, 0.7798], ["Y", 0.5114, 0.7969, 0.3983], ["Y", 0.1501, 0.4272, 0.6133], ["H", 0.5331, 0.1266, 0.2186], ["H", 0.2409, 0.9693, 0.2046], ["H", 0.043, 0.2924, 0.213], ["H", 0.7569, 0.0342, 0.2209], ["H", 0.6869, 0.9995, 0.8112], ["H", 0.1214, 0.307, 0.9208], ["H", 0.9337, 0.0083, 0.7961], ["H", 0.9148, 0.6399, 0.7926]]}, "definitions": "The barrier for holes is the channel's valence edge less the insulator's, and that for electrons is the insulator's conduction edge less the channel's. By our own rule, the glass's valence edge passes over one filled level for every 20 anions, which in oxides usually puts it 0.2 to 0.7 eV under the highest, and with nitrogen can put it further. Its conduction edge passes over up to as many empty levels that are spread over fewer than ten atoms.", "run_times": ["r²SCAN and HSE06 on the channel in our DFT code, 2 runs (3 to 12 atoms): 24 to 45 s each on 16 vCPUs (AMD EPYC, Intel Xeon).", "melt, quench and vibrations of the glass with PET-MAD, 6 runs (99 atoms): 1,892 to 1,961 s each on 4 vCPUs (AMD EPYC).", "r²SCAN relaxation of the glass in our DFT code, 6 runs (99 atoms): 139 to 394 s each on 16 vCPUs (AMD EPYC).", "levels of the glass in our DFT code, once with HSE06 and twice with dielectric-dependent PBE0, 6 runs (99 atoms): 186 to 513 s each on 16 vCPUs (AMD EPYC).", "melt and quench of the film with PET-MAD, 16 runs (126 atoms): 1,921 to 4,593 s each on 4 vCPUs (AMD EPYC).", "relaxation of the sheet on the film with PET-MAD and D3, 16 runs (162 atoms): 393 to 769 s each on 4 vCPUs (AMD EPYC, Intel Xeon).", "r²SCAN+rVV10 relaxation of the stack in our DFT code, 15 runs (162 atoms): 89 to 144 s each on 16 vCPUs (AMD EPYC, Intel Xeon).", "r²SCAN+rVV10 relaxation of the stack in our DFT code, with no result as it stopped with an error, 2 runs: 157 to 203 s each on 16 vCPUs (AMD EPYC)."]}